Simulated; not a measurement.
{"formula": "CdRhNpO6", "space_group": "P-31c", "property": "orbital make-up of the electronic states", "method": {"name": "r²SCAN, with Löwdin's projections of the states", "program": "our DFT code", "known_error": "In our tests on 61 crystals, our DFT code and VASP agreed within 0.05 eV on a centre and 1 point on a share nine times in ten, but another choice of orbitals often changes a share by 10 to 60% of itself, and typically moves a centre by 0.1 eV, or by 0.3 for an early metal's d and 0.7 for a metal's p."}, "notes": ["Our DFT code projects the states on free atoms' orbitals, made orthogonal by Löwdin's method, and our own script averages over energy, so counts and shares are approximate.", "A shell's centre is the mean energy of the middle 80% of its filled states, over all its element's atoms, and its marks are the means around their 10% and 90% points. Its count includes its share of the bonds, so a formally empty shell has one too.", "What a shell has below the lowest energy that is counted, as in the 2s bands of N, O and F, is left out, so its count can be short.", "In our tests against measurement (in arXiv:1505.05245 and arXiv:2007.11150), r²SCAN put the d states of Zn and Cd 1.6 to 3.2 eV too high.", "Energies are from the valence-band top, and states are counted down to −12 eV, or −17 for Cd 4d. A shell may have gaps between its marks, so its centre is a mean and needn't be a level. Weight in a distant band can pull a mark far out, and the centre too.", "In reality the 5f states of Np are much changed by spin–orbit coupling and by correlation, which are left out, so their figures are only a rough guide.", "The shares of the highest filled and the lowest empty state are means over any states that are degenerate with them. Those within 0.3 eV can differ, since a flatter band nearby can outweigh that state.", "The rest of the states lies in shells that aren't named, such as most elements' outer s, or in no orbital, as between the atoms. Most metals' empty p shells aren't projected on, so their neighbours' counts and shares take in part of that weight.", "The d shell of Np is wide enough to take in part of the neighbours' states, so its weight in the filled states can be too high.", "The remaining notes are on the crystal's structure and ground state.", "A partly filled 5f shell has several states in r²SCAN, and a calculation can end in one that is up to 0.1 eV per atom above the lowest, with another gap and another ranking of the magnetic orders.", "The ground state's moments on neptunium are the spins alone, without the orbital moments that spin–orbit coupling brings. The real moments on neptunium, and their order, may be quite different, or they may vanish.", "r²SCAN puts the filled 5f levels of neptunium too high and the empty ones too low, so the real gap may be much wider than r²SCAN's, as it was by 1.5 to 2 eV in our tests of three dioxides.", "The magnetic orders were compared without spin–orbit coupling, which is strong on Rh, and can change which is lowest.", "r²SCAN can choose the wrong magnetic order, or give one to a crystal that really has none."], "caution": "The crystal's structure or ground state is in some doubt; see the notes after the results.", "structure": {"cell": {"a": 5.285, "c": 9.726}, "sites": [["Cd", "2b", 0, 0, 0], ["Rh", "2c", "1/3", "2/3", 0.25], ["Np", "2d", "2/3", "1/3", 0.25], ["O", "12i", 0.0109, 0.3589, 0.1372]], "relaxed_in": "r²SCAN", "starting_structure": "a calculated one from the Alexandria database"}, "values": {"filled_shells": {"Cd 4d": {"electrons_per_atom": 9.9, "centre_eV": -7.17, "lower_mark_eV": -7.6, "upper_mark_eV": -5.2}, "Rh 4d": {"electrons_per_atom": 6.9, "centre_eV": -3.49, "lower_mark_eV": -6.1, "upper_mark_eV": -0.5}, "Np 6d": {"electrons_per_atom": 1.6, "centre_eV": -4.54, "lower_mark_eV": -6.5, "upper_mark_eV": -2.3}, "Np 5f": {"electrons_per_atom": 3.6, "centre_eV": -1.96, "lower_mark_eV": -4.4, "upper_mark_eV": -0.4}, "O 2p": {"electrons_per_atom": 4.7, "centre_eV": -3.45, "lower_mark_eV": -6.0, "upper_mark_eV": -1.3}}, "shares_within_0.3_eV_of_the_valence_band_top_percent": {"O 2p": 48, "Rh 4d": 38, "Np 5f": 8, "Cd 4d": 2, "Np 6d": 1, "the rest": 3}, "shares_within_0.3_eV_of_the_conduction_band_bottom_percent": {"Rh 4d": 46, "O 2p": 43, "Np 5f": 7, "Cd 4d": 1, "Np 6d": 1, "the rest": 3}, "shares_of_the_highest_filled_state_percent": {"O 2p": 53, "Rh 4d": 33, "Np 5f": 7, "Cd 4d": 3, "Np 6d": 1, "the rest": 3}, "shares_of_the_lowest_empty_state_percent": {"Rh 4d": 51, "O 2p": 39, "Np 5f": 6, "Np 6d": 1, "Cd 4d": 1, "the rest": 2}}, "ground_state": {"method": "r²SCAN", "program": "our DFT code", "energy_above_hull_meV_per_atom": 77, "magnetic_order": "antiferromagnetic"}, "notes_on_the_results": {"notes": ["The remaining notes are on the crystal's structure and ground state.", "In its magnetic order, a distortion strains the crystal by up to 1.0% and shifts atoms by up to 0.05 Å, which is averaged out in the structure that is given.", "The ground state's band edges weren't searched for again with spin–orbit coupling, so its gap with that may be too wide."]}, "run_times": {"this_property": ["Our DFT code, r²SCAN single point with density of states (36 atoms, 72 k-points, 396-point k-mesh for the density of states, spin-polarised): 7.2 min on 16 vCPUs (Intel Xeon)."]}}